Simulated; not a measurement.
{"formula": "CaCrTi(PO4)3", "space_group": "R3c", "property": "band gap and magnetic moments under pressure", "method": {"name": "r²SCAN+U (U = 1 eV on Cr and 1.4 eV on Ti), from cells of slightly less and more volume with the shape and atoms relaxed, at 0 K", "program": "dft", "known_error": "In our tests of r²SCAN on nine mostly stiff crystals without moments, the gap's dE/d ln V was on average 1.0 eV from the measured one and its dE/dP 7 meV per GPa, though a soft crystal's error per GPa can be many times that, and those tests say nothing of a magnet's slopes."}, "notes": ["The remaining notes are on the crystal's structure and ground state.", "In our tests on oxides, the gap in r²SCAN with a U missed measured ones by 0.5 eV on average, and was about as often too wide as too narrow.", "r²SCAN+U can choose the wrong magnetic order, or give one to a crystal that really has none."], "caution": "Some of these results are doubtful; see the notes after them.", "values": {"gap_slope_with_pressure_meV_per_GPa": -1.8, "gap_slope_with_log_volume_eV": 0.25, "least_direct_gap_slope_with_log_volume_eV": 0.0, "log_moment_slope_with_log_volume": 0.08, "hydrostatic_bulk_modulus_GPa": 140}, "structure": {"cell": {"a": 8.529, "c": 21.72}, "sites": [["Ca", "6a", 0, 0, 0.0003], ["Cr", "6a", 0, 0, 0.1437], ["Ti", "6a", 0, 0, 0.352], ["P", "18b", 0.0007, 0.2894, 0.2477], ["O", "18b", 0.017, 0.2014, 0.1898], ["O", "18b", 0.0289, 0.1894, 0.9145], ["O", "18b", 0.1523, 0.4719, 0.9733], ["O", "18b", 0.166, 0.4801, 0.2501]], "relaxed_in": "r²SCAN+U (U = 1 eV on Cr and 1.4 eV on Ti)", "starting_structure": "a calculated one from the Materials Project"}, "ground_state": {"method": "r²SCAN+U", "program": "dft", "energy_above_hull_meV_per_atom": 0, "band_gap_eV": 2.58, "magnetic_order": "antiferromagnetic"}, "notes_on_the_results": {"notes": ["With 2% less and more volume (steps of 0.02 in ln V), and the shape and atoms relaxed, in the same magnetic order, the pressure changes by +2.93 and −2.68 GPa, which is a bulk modulus of 140 GPa. Each 1% of volume changes a by 0.32% and c by 0.36%.", "The r²SCAN+U gap changes by −5 meV when squeezed and by +5 meV when stretched, so dE/d ln V is 0.25 eV and dE/dP is −1.8 meV per GPa.", "The least direct gap changes by +1 meV when squeezed and by +1 meV when stretched, so its dE/d ln V is 0.00 eV and its dE/dP is 0.0 meV per GPa. The two sides differ, so that slope is rough.", "The integral of the spin density's size, which is 0.17 μB per atom, changes by −0.16% when squeezed and by +0.18% when stretched, so d ln m/d ln V is 0.08.", "A slope of under 1 eV in the volume is within the method's error, so even its sign is unsure."]}, "run_times": {"this_property": ["r²SCAN+U relaxation in a fixed cell, 5 runs (36 atoms, 108 k-points, spin-polarised): from 43 s (2 steps) to 2.5 min (7 steps) on 16 vCPUs (AMD EPYC), summing to 8.7 min.", "r²SCAN+U single point with band energies, 3 runs (36 atoms, 108 k-points, spin-polarised): from 53 s (bands at 32 k-points) to 62 s (bands at 33 k-points) on 16 vCPUs (AMD EPYC), summing to 2.9 min.", "Together these used 3.1 vCPU-hours."]}}